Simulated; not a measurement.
{"formula": "YB2", "space_group": "P6/mmm", "property": "relaxed structure and ground state", "method": {"name": "optB86b-vdW", "program": "VASP 6.6.1", "in_general": "The crystal is relaxed with density functional theory in VASP, a plane-wave PAW code, using optB86b-vdW, a nonlocal van der Waals functional, with spin. DFT starts from a learned potential's guess (PET-MAD or PET-OMat) where that lies near the starting structure, and from the starting structure too where the guess goes far. A few collinear magnetic orders are tried wherever a moment survives, and the relaxation keeps the starting symmetry unless such an order lowers it. All this is at 0 K, for perfectly ordered crystals, without zero-point energy, spin–orbit coupling or a Hubbard U. VASP gives the energies, forces and stresses, and our own optimiser moves the atoms and the cell, with the stress corrected for the finite cutoff."}, "values": {"volume_Å3_per_atom": 12.02, "density_g_per_cm3": 5.09, "formation_energy_eV_per_atom": -0.65, "band_gap_eV": 0.0, "magnetic_order": "none"}, "structure": {"cell": {"a": 3.289, "c": 3.849}, "sites": [["Y", "1a", 0, 0, 0], ["B", "2d", "1/3", "2/3", 0.5]], "relaxed_in": "optB86b-vdW", "starting_structure": "a measured one from the Crystallography Open Database", "before_relaxation": {"space_group": "P6/mmm", "cell": {"a": 3.304, "c": 3.846}, "sites": [["Y", "1a", 0, 0, 0], ["B", "2d", "1/3", "2/3", 0.5]]}}, "measured": ["Measured at an unlisted temperature: a = 3.304 Å and c = 3.846 Å (High Temperatures-High Pressures 22, 453, 1990; COD 1510853). The relaxed volume is 0.8% smaller."], "notes_on_the_results": {"notes": ["Relaxed YB₂: space group P6/mmm, 3 atoms in the primitive cell, 12.02 Å³ per atom, 5.09 g/cm³", "Neighbours: Y has 12 B at 2.70 Å and 6 Y at 3.29 Å. B has 3 B at 1.90 Å and 6 Y at 2.70 Å.", "Formation energy: −0.650 eV per atom, from hcp Y (space group P6_3/mmc) and α-rhombohedral B (space group R-3m).", "Magnetism: no moments. No lower state came from starting with parallel spins.", "Band gap (optB86b-vdW): none, so it is a metal. The density of states at the Fermi level, averaged over about 0.1 eV, is 0.32 per eV per atom."]}, "run_times": {"this_calculation": ["VASP, optB86b-vdW single point, 3 runs (3 atoms, light settings): from 13 s (800 k-points, spin-polarised) to 23 s (180 k-points, spin-polarised) on 16 vCPUs (AMD EPYC), summing to 49 s.", "The learned potential PET-OMat, finite-difference Hessian to precondition DFT's relaxation, 2 runs (3 atoms): 8 to 10 s each on 4 vCPUs (Intel Xeon).", "VASP, optB86b-vdW relaxation, 2 runs (3 atoms, 3 steps): 42 s (648 k-points) and 64 s (3,584 k-points) on 16 vCPUs (Intel Xeon).", "VASP, optB86b-vdW single point with band energies (3 atoms, 1,440 k-points, bands at 248 k-points): 23 s on 16 vCPUs (Intel Xeon).", "Together these used 49 vCPU-minutes."]}}